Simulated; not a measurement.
{"formula": "Sr2Mg3Ag", "space_group": "R-3m", "property": "Bader charges", "method": {"name": "r²SCAN, with Bader's analysis of the density", "program": "our DFT code", "known_error": "In our tests on over 100 crystals, our DFT code's and VASP's mean charges of an element differed by 0.01 e in the median, and by about 0.3 e at most, in perchlorates, where our DFT code's match a calculation with all the electrons."}, "notes": ["A Bader charge is not an oxidation state: in a salt it's usually smaller, and in an alloy it also counts how the atoms share the space.", "Our own script averages the atoms' charges, and gives any maximum of the density on a bond between two like atoms of a non-metal or metalloid to those atoms.", "Electrons between the atoms, as in an electride, count as an atom's unless the density has a maximum there."], "values": {"mean_charges_e": {"Sr": 1.19, "Mg": -0.13, "Ag": -1.99}, "mean_basin_volumes_Å3": {"Sr": 23.6, "Mg": 27.3, "Ag": 45.1}}, "structure": {"cell": {"a": 6.263, "c": 15.401}, "sites": [["Sr", "6c", 0, 0, 0.3737], ["Mg", "9d", 0.5, 0, 0.5], ["Ag", "3a", 0, 0, 0]], "relaxed_in": "r²SCAN", "starting_structure": "a calculated one from the Alexandria database"}, "ground_state": {"method": "r²SCAN", "program": "our DFT code", "energy_above_hull_meV_per_atom": 44, "magnetic_order": "none"}, "run_times": {"this_property": ["Our DFT code, r²SCAN single point with Bader charges (6 atoms, 8×8×8 k-mesh): 13 s on 4 vCPUs (AMD EPYC)."]}}